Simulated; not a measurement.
{"formula": "GaAlO3", "space_group": "C2/m", "property": "shifts of the vibrations at Γ with pressure", "method": {"name": "harmonic modes at Γ, from force constants by perturbation theory in r²SCAN, in cells with 2% less and more volume, with the shape and atoms relaxed", "program": "The DFT code, with our own scripts for the modes and their slopes", "known_error": "In our tests on 14 insulators without moments, half of 62 measured slopes, all under 10 cm⁻¹ per GPa, were met within 0.4, and nine in ten within 1.1."}, "notes": ["A Grüneisen parameter is −d ln ν/d ln V, and a slope is that times the frequency over the bulk modulus, both at zero pressure and 0 K.", "In our tests, two codes' Grüneisen parameters differed by up to 0.15 for lines above 170 cm⁻¹, and mostly by up to 0.4 for those from 90 to 150, and none under 90 was compared. For a line near 90 cm⁻¹ that pressure softens fast, they were −5.9 and −4.4.", "Polar modes are taken at their transverse frequencies.", "The cell's angles change too, so the axes' changes needn't add up to the volume's.", "The remaining notes are on the crystal's structure and ground state.", "The gap in r²SCAN is typically 20 to 30% too narrow, by our tests."], "values": {"highest_mode_slope_cm-1_per_GPa": 4.6, "highest_mode_gruneisen_parameter": 1.1, "least_gruneisen_parameter_of_modes_from_50_cm-1": -1.0, "modes": [{"frequency_cm-1": 121, "symmetry": "Bg", "allowed_in": "Raman", "gruneisen_parameter": -0.8, "slope_cm-1_per_GPa": -0.5, "kinetic_energy_and_motion": "Ga 86%"}, {"frequency_cm-1": 156, "symmetry": "Ag", "allowed_in": "Raman", "gruneisen_parameter": 0.5, "slope_cm-1_per_GPa": 0.4, "kinetic_energy_and_motion": "Ga 66%, Al 19%"}, {"frequency_cm-1": 198, "symmetry": "Ag", "allowed_in": "Raman", "gruneisen_parameter": 0.76, "slope_cm-1_per_GPa": 0.8, "kinetic_energy_and_motion": "Ga 80%"}, {"frequency_cm-1": 204, "symmetry": "Au", "allowed_in": "infrared", "gruneisen_parameter": -0.36, "slope_cm-1_per_GPa": -0.4, "kinetic_energy_and_motion": "Ga 38%, Al 38%, O 24%"}, {"frequency_cm-1": 229, "symmetry": "Bu", "allowed_in": "infrared", "gruneisen_parameter": -1.0, "slope_cm-1_per_GPa": -1.2, "kinetic_energy_and_motion": "O 83%, Ga 16%"}, {"frequency_cm-1": 232, "symmetry": "Bg", "allowed_in": "Raman", "gruneisen_parameter": 2.16, "slope_cm-1_per_GPa": 2.6, "kinetic_energy_and_motion": "Al 67%, O 32%"}, {"frequency_cm-1": 241, "symmetry": "Ag", "allowed_in": "Raman", "gruneisen_parameter": 0.57, "slope_cm-1_per_GPa": 0.7, "kinetic_energy_and_motion": "O 78%, Al 18%"}, {"frequency_cm-1": 310, "symmetry": "Bu", "allowed_in": "infrared", "gruneisen_parameter": 0.33, "slope_cm-1_per_GPa": 0.5, "kinetic_energy_and_motion": "O 67%, Ga 28%"}, {"frequency_cm-1": 339, "symmetry": "Au", "allowed_in": "infrared", "gruneisen_parameter": 2.43, "slope_cm-1_per_GPa": 4.3, "kinetic_energy_and_motion": "O 88%; stretches Al–O"}, {"frequency_cm-1": 366, "symmetry": "Bu", "allowed_in": "infrared", "gruneisen_parameter": 0.62, "slope_cm-1_per_GPa": 1.2, "kinetic_energy_and_motion": "Al 39%, O 35%, Ga 25%"}, {"frequency_cm-1": 397, "symmetry": "Bg", "allowed_in": "Raman", "gruneisen_parameter": 1.39, "slope_cm-1_per_GPa": 2.9, "kinetic_energy_and_motion": "O 95%"}, {"frequency_cm-1": 410, "symmetry": "Ag", "allowed_in": "Raman", "gruneisen_parameter": 0.66, "slope_cm-1_per_GPa": 1.4, "kinetic_energy_and_motion": "O 83%, Al 16%"}, {"frequency_cm-1": 431, "symmetry": "Ag", "allowed_in": "Raman", "gruneisen_parameter": 2.17, "slope_cm-1_per_GPa": 4.9, "kinetic_energy_and_motion": "O 53%, Al 34%; stretches Al–O"}, {"frequency_cm-1": 493, "symmetry": "Bu", "allowed_in": "infrared", "gruneisen_parameter": 1.05, "slope_cm-1_per_GPa": 2.7, "kinetic_energy_and_motion": "Al 48%, O 36%, Ga 16%; stretches Al–O"}, {"frequency_cm-1": 498, "symmetry": "Au", "allowed_in": "infrared", "gruneisen_parameter": 1.26, "slope_cm-1_per_GPa": 3.3, "kinetic_energy_and_motion": "O 66%, Al 33%; stretches Al–O"}, {"frequency_cm-1": 519, "symmetry": "Bu", "allowed_in": "infrared", "gruneisen_parameter": 1.91, "slope_cm-1_per_GPa": 5.1, "kinetic_energy_and_motion": "O 48%, Al 44%; stretches Al–O"}, {"frequency_cm-1": 520, "symmetry": "Bg", "allowed_in": "Raman", "gruneisen_parameter": 1.48, "slope_cm-1_per_GPa": 4.0, "kinetic_energy_and_motion": "O 73%, Al 27%; stretches Al–O"}, {"frequency_cm-1": 531, "symmetry": "Ag", "allowed_in": "Raman", "gruneisen_parameter": 0.98, "slope_cm-1_per_GPa": 2.7, "kinetic_energy_and_motion": "Al 66%, O 21%"}, {"frequency_cm-1": 547, "symmetry": "Ag", "allowed_in": "Raman", "gruneisen_parameter": 1.04, "slope_cm-1_per_GPa": 3.0, "kinetic_energy_and_motion": "O 65%, Al 29%"}, {"frequency_cm-1": 601, "symmetry": "Bu", "allowed_in": "infrared", "gruneisen_parameter": 1.8, "slope_cm-1_per_GPa": 5.6, "kinetic_energy_and_motion": "O 72%, Al 25%; stretches Al–O and Ga–O"}, {"frequency_cm-1": 655, "symmetry": "Bg", "allowed_in": "Raman", "gruneisen_parameter": 0.91, "slope_cm-1_per_GPa": 3.1, "kinetic_energy_and_motion": "O 86%; stretches Ga–O"}, {"frequency_cm-1": 667, "symmetry": "Au", "allowed_in": "infrared", "gruneisen_parameter": 0.89, "slope_cm-1_per_GPa": 3.1, "kinetic_energy_and_motion": "O 88%; stretches Ga–O"}, {"frequency_cm-1": 668, "symmetry": "Ag", "allowed_in": "Raman", "gruneisen_parameter": 1.58, "slope_cm-1_per_GPa": 5.5, "kinetic_energy_and_motion": "O 89%; stretches Ga–O and Al–O"}, {"frequency_cm-1": 695, "symmetry": "Ag", "allowed_in": "Raman", "gruneisen_parameter": 1.43, "slope_cm-1_per_GPa": 5.2, "kinetic_energy_and_motion": "O 92%; stretches Ga–O and Al–O"}, {"frequency_cm-1": 734, "symmetry": "Bu", "allowed_in": "infrared", "gruneisen_parameter": 1.26, "slope_cm-1_per_GPa": 4.8, "kinetic_energy_and_motion": "O 95%; stretches Al–O and Ga–O"}, {"frequency_cm-1": 769, "symmetry": "Bu", "allowed_in": "infrared", "gruneisen_parameter": 1.19, "slope_cm-1_per_GPa": 4.8, "kinetic_energy_and_motion": "O 97%; stretches Ga–O"}, {"frequency_cm-1": 801, "symmetry": "Ag", "allowed_in": "Raman", "gruneisen_parameter": 1.1, "slope_cm-1_per_GPa": 4.6, "kinetic_energy_and_motion": "O 93%; stretches Ga–O"}], "bulk_modulus_GPa": 192, "percent_change_of_axes_for_1_percent_of_volume": {"a": 0.42, "b": 0.33, "c": 0.27}}, "structure": {"cell": {"a": 12.003, "b": 2.954, "c": 5.724, "beta": 104.26}, "sites": [["Ga", "4i", 0.0915, 0, 0.2969], ["Al", "4i", 0.3399, 0, 0.1816], ["O", "4i", 0.1651, 0, 0.6174], ["O", "4i", 0.1751, 0, 0.0611], ["O", "4i", 0.4988, 0, 0.2409]], "relaxed_in": "r²SCAN", "starting_structure": "an ordered model of a disordered alloy, made by putting other elements into a structure from the Materials Project or the Crystallography Open Database and relaxing it with the learned potential PET-OMat"}, "ground_state": {"method": "r²SCAN", "program": "dft", "energy_above_hull_meV_per_atom": 2, "magnetic_order": "none"}, "notes_on_the_results": {"notes": ["A separate calculation of its harmonic spectrum, by frozen waves, found no imaginary mode at its own wavevectors."]}, "run_times": {"this_property": ["r²SCAN relaxation in a fixed cell, 7 runs (10 atoms, 450 k-points): from 7 s (2 steps) to 13 s (5 steps) on 16 vCPUs (AMD EPYC), summing to 65 s.", "r²SCAN DFPT Γ-point phonons with their ground state, 3 runs (10 atoms, 96 k-points): 9 to 10 s each on 16 vCPUs (AMD EPYC), summing to 28 s.", "Together these used 25 vCPU-minutes."]}}